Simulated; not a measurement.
{"material": "amorphous Ge₂₆Te₅₆Se₁₈", "family": "selector and phase-change alloys", "design": {"base": "Te", "second": "Se", "second_percent": 18, "third": "Ge", "third_percent": 26, "fourth": null, "fourth_percent": 0}, "nominal_atomic_percent": {"Ge": 26.0, "Se": 18.0, "Te": 56.0}, "method": "One cell of this glass, which learned potentials quenched from the melt and DFT then relaxed. One cell's values scatter about the glass's. The melts were cooled under a load, which was chosen to bring six trial glasses near their measured densities. So fast a quench leaves more disorder than a real glass has, and the composition may really crystallise or unmix. VASP then calculated the cells in r²SCAN+rVV10 at one k-point, without spin. A cell counts as relaxed if no force is over 0.15 eV/Å. A learned potential proposes how the ions follow a strain or a field, and directions in which it slides are pinned. That can leave one cell's modulus a fifth too high. The moduli are Voigt's averages, an upper bound. Neighbours are counted within 0.4 Å of the sum of their covalent radii but not across four-membered rings, and their means are over the atoms. The mean bond length averages each kind of bond's median. The formation energy is from the elements' crystals and molecules, whose runs had their own cutoff and k-meshes, with no correction. The electrons' responses are plain r²SCAN's. The spectrum is of independent electrons on a finer mesh, with the empty bands raised by HSE06's shift. Tauc's line is fitted where α is 100,000 to 400,000 per cm. The index is at 1550 nm, from that spectrum alone. The index leaves out the defects' absorption, below the Tauc gap or under 0.25 eV in r²SCAN. A nearly gapless cell's index can be a fifth from the others'.", "check_against_measurements": {"summary": "Against measurements on chalcogenide films and glasses, this method's mean error, and its root-mean-square error in a change, were: density 3% low and 4% (32 cases, and 1 with no value); Young's modulus 14% low and 20% (32 cases); index 7% high and 11% (18 cases); dielectric constant κ 4% high and 24% (8 cases, and 2 with no value); Tauc gap 22% low and 29% (27 cases). Over amorphous materials of all sorts, they were 1% high and 2% for 50 bond lengths, and 1% high and 13% for 53 coordination numbers. Between like materials the Tauc gap did no better than predicting no change. There were too few cases to judge dielectric constant κ. No formation energy or thermal conductivity was compared.", "properties": {"density": {"bar": "met", "least_change_taken_as_resolved": "10%"}, "Young's modulus": {"bar": "missed, with an error in a change of 20%, against a bar of 13% and 44% for predicting no change", "least_change_taken_as_resolved": "22%"}, "refractive index": {"bar": "missed, with an error in a change of 11%, against a bar of 3.5% and 22% for predicting no change", "least_change_taken_as_resolved": "13%"}, "mean bond length": {"bar": "missed, with an error in a change of 2.7% among films, against a bar of 2% and 22% for predicting no change", "least_change_taken_as_resolved": "4%"}, "mean coordination number": {"bar": "missed, with an error in a change of 13% (15% among films), against a bar of 10% and 69% for predicting no change", "least_change_taken_as_resolved": "17%"}}, "failed": {"Tauc gap, between like materials": "an error in a change of 29%, against a bar of 9% and 24% for predicting no change"}}, "atoms_in_the_cell": {"Ge": 26, "Se": 18, "Te": 56}, "density_g_per_cm3": 5.136, "youngs_modulus_gpa": 18.913, "mean_coordination": 2.6, "mean_bond_length_angstrom": 2.607, "formation_energy_ev_per_atom": 0.004, "bulk_modulus_gpa": 16.231, "shear_modulus_gpa": 7.242, "failures": [], "structure_from_the_learned_potential": {"cubic_cell_side_angstrom": 14.906, "positions_angstrom": {"Ge": [[0.267, 2.437, 5.285], [7.055, 0.663, 7.851], [1.133, 4.321, 8.503], [10.609, 3.688, 13.127], [10.845, 4.435, 3.478], [5.622, 9.552, 5.031], [4.725, 0.3, 14.126], [7.586, 8.269, 12.088], [11.754, 0.764, 11.829], [14.679, 11.05, 9.968], [2.426, 2.809, 11.905], [0.043, 7.529, 7.864], [13.585, 8.463, 4.356], [1.583, 9.73, 13.184], [9.436, 3.228, 9.38], [11.925, 9.427, 7.477], [14.339, 2.909, 14.08], [13.518, 9.705, 0.636], [9.013, 13.932, 5.025], [8.357, 4.75, 1.119], [12.784, 4.011, 7.06], [6.069, 12.161, 3.461], [4.392, 12.683, 12.292], [9.153, 10.086, 9.778], [11.225, 12.043, 2.251], [5.306, 3.172, 1.807]], "Se": [[9.631, 8.858, 7.777], [12.504, 7.428, 6.252], [1.56, 3.927, 13.822], [12.908, 4.114, 12.623], [7.174, 10.05, 3.28], [7.243, 14.212, 3.417], [13.864, 2.919, 1.513], [13.112, 9.21, 9.601], [8.891, 1.019, 6.353], [4.557, 0.907, 1.514], [10.458, 1.115, 9.525], [6.609, 3.757, 14.813], [2.825, 13.832, 13.685], [9.679, 4.736, 11.211], [9.431, 2.957, 2.21], [9.948, 5.588, 14.461], [10.087, 1.476, 13.571], [5.224, 11.852, 5.685]], "Te": [[0.036, 11.685, 12.495], [13.714, 13.329, 9.229], [11.327, 14.227, 3.74], [0.807, 0.929, 11.044], [10.105, 12.512, 9.397], [4.14, 6.512, 6.322], [14.5, 0.387, 13.49], [11.678, 9.295, 2.615], [4.39, 12.231, 1.468], [0.807, 13.298, 7.26], [12.077, 11.482, 5.918], [3.224, 4.519, 10.022], [13.001, 1.666, 8.406], [6.606, 13.513, 13.479], [4.895, 2.166, 12.348], [10.138, 8.438, 11.526], [4.73, 0.537, 6.706], [11.175, 12.972, 11.983], [4.194, 13.692, 9.868], [0.553, 7.656, 11.943], [9.626, 10.634, 13.947], [9.169, 5.899, 4.897], [1.063, 1.78, 7.866], [4.082, 6.509, 12.954], [13.03, 7.867, 13.814], [7.459, 8.956, 14.588], [14.523, 6.318, 3.167], [4.714, 3.242, 5.871], [14.0, 5.526, 9.513], [2.387, 7.888, 9.63], [8.928, 12.404, 1.046], [3.26, 8.533, 4.53], [6.777, 3.041, 3.99], [12.242, 5.868, 1.603], [14.885, 10.416, 5.461], [4.564, 7.132, 0.7], [6.606, 10.057, 10.398], [2.147, 11.425, 2.94], [2.148, 10.587, 8.985], [6.899, 2.945, 9.096], [3.403, 4.981, 2.099], [7.975, 6.866, 2.557], [14.871, 14.514, 4.701], [2.51, 2.393, 3.768], [1.229, 9.158, 0.848], [0.694, 1.031, 1.963], [13.094, 12.292, 0.428], [12.005, 2.569, 4.788], [6.576, 5.868, 11.918], [2.64, 13.599, 4.692], [6.681, 7.881, 6.64], [9.086, 11.697, 6.316], [6.983, 13.443, 9.436], [1.25, 5.484, 6.182], [4.139, 10.093, 12.718], [10.389, 4.954, 7.696]]}}, "structure_relaxed_by_dft": {"cubic_cell_side_angstrom": 15.008, "positions_angstrom": {"Ge": [[14.955, 3.577, 5.03], [6.934, 0.738, 7.788], [1.004, 4.208, 8.429], [10.642, 3.547, 13.211], [10.943, 4.399, 3.376], [5.845, 9.762, 5.443], [4.682, 0.335, 14.33], [7.514, 8.385, 12.084], [11.865, 0.825, 11.718], [14.924, 10.974, 10.155], [2.379, 2.741, 12.019], [14.896, 7.597, 7.852], [13.812, 8.437, 4.359], [1.606, 9.767, 13.38], [9.274, 3.179, 9.494], [12.05, 9.608, 7.458], [14.291, 2.806, 14.016], [13.714, 9.844, 0.651], [9.271, 14.317, 5.044], [8.412, 4.759, 1.108], [12.637, 4.062, 7.312], [6.393, 12.248, 3.68], [4.392, 12.8, 12.485], [9.216, 10.201, 9.742], [11.593, 12.097, 2.617], [5.269, 3.261, 1.8]], "Se": [[9.708, 9.075, 7.65], [12.633, 7.496, 6.304], [1.425, 3.85, 13.893], [12.888, 4.125, 12.627], [7.327, 10.034, 3.586], [7.651, 14.212, 3.252], [13.625, 2.629, 1.286], [13.285, 9.198, 9.581], [8.812, 1.249, 6.35], [4.618, 0.961, 1.605], [10.202, 1.038, 9.598], [6.595, 3.849, 14.913], [2.801, 13.948, 13.894], [9.427, 4.542, 11.429], [9.449, 2.935, 2.188], [10.04, 5.494, 14.532], [10.326, 1.311, 13.712], [5.655, 12.107, 5.948]], "Te": [[0.119, 11.794, 12.657], [14.161, 13.271, 9.183], [11.507, 14.817, 3.741], [0.886, 0.885, 10.972], [10.468, 12.488, 9.418], [4.237, 6.908, 7.257], [14.523, 0.316, 13.289], [11.931, 9.295, 2.571], [4.63, 12.172, 1.742], [1.146, 13.096, 7.237], [12.405, 11.62, 5.821], [3.099, 4.273, 9.958], [12.732, 1.56, 8.342], [6.573, 13.624, 13.716], [4.872, 2.164, 12.503], [10.001, 8.26, 11.294], [4.692, 0.477, 6.452], [11.749, 13.019, 11.883], [4.289, 13.696, 9.961], [0.425, 7.773, 12.133], [10.016, 10.495, 14.041], [9.345, 5.924, 4.812], [0.482, 1.913, 7.295], [3.968, 6.69, 13.17], [12.769, 8.763, 13.476], [7.627, 9.136, 14.584], [14.57, 6.162, 3.197], [4.511, 3.146, 5.735], [13.952, 5.466, 9.426], [2.493, 7.709, 9.753], [9.329, 12.208, 1.127], [3.328, 8.993, 5.281], [6.678, 3.228, 4.003], [12.307, 5.803, 1.536], [0.132, 10.33, 5.667], [4.591, 7.133, 0.83], [6.657, 10.32, 10.478], [2.526, 11.235, 3.346], [2.348, 10.473, 9.332], [6.737, 3.007, 9.063], [3.285, 4.974, 2.046], [8.42, 7.001, 2.429], [14.846, 14.233, 4.961], [2.028, 2.307, 3.628], [1.17, 8.933, 0.855], [0.276, 0.776, 1.989], [13.587, 12.439, 0.849], [12.102, 2.513, 4.775], [6.39, 6.025, 12.017], [2.411, 14.068, 3.97], [6.791, 8.034, 7.137], [9.43, 12.06, 6.223], [7.06, 13.675, 9.484], [1.452, 5.611, 6.253], [4.183, 10.179, 12.853], [10.196, 4.911, 7.795]]}}, "run_times": ["melt and quench on a learned NEP in LAMMPS, and an anneal on PET-MAD-S 1.6, 6 runs (100 atoms): 865 to 979 s each on 4 vCPUs (AMD EPYC, Intel Xeon).", "r²SCAN+rVV10 relaxation in VASP, 6 runs (100 atoms): 623 to 1,813 s each on 16 vCPUs (AMD EPYC, Intel Xeon).", "r²SCAN response to a field in VASP, with no result, 2 runs: 122 to 12,074 s each on 16 vCPUs (AMD EPYC).", "r²SCAN+rVV10 elastic constants in VASP, 6 runs (100 atoms): 952 to 4,220 s each on 16 vCPUs (AMD EPYC).", "HSE06 levels in VASP, 4 runs (100 atoms): 174 to 310 s each on 16 vCPUs (AMD EPYC, Intel Xeon).", "r²SCAN optical spectrum in VASP, 4 runs (100 atoms): 652 to 901 s each on 16 vCPUs (AMD EPYC, Intel Xeon).", "r²SCAN response to a field in VASP, 2 runs (100 atoms): 3,014 to 3,652 s each on 16 vCPUs (AMD EPYC).", "r²SCAN+rVV10 force constants in VASP, 2 runs (100 atoms): 642 to 811 s each on 16 vCPUs (AMD EPYC)."]}